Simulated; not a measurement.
{"formula": "Rh5ZnAl4", "space_group": "P4/mmm", "property": "orbital make-up of the electronic states", "method": {"name": "r²SCAN, with Löwdin's projections of the states", "program": "our DFT code", "known_error": "In our tests on 61 crystals, our DFT code and VASP agreed within 0.05 eV on a centre and 1 point on a share nine times in ten, but another choice of orbitals often changes a share by 10 to 60% of itself, and typically moves a centre by 0.1 eV, or by 0.3 for an early metal's d and 0.7 for a metal's p."}, "notes": ["Our DFT code projects the states on free atoms' orbitals, made orthogonal by Löwdin's method, and our own script averages over energy, so counts and shares are approximate.", "A shell's centre is the mean energy of the middle 80% of its filled states, over all its element's atoms, and its marks are the means around their 10% and 90% points. Its count includes its share of the bonds, so a formally empty shell has one too.", "In our tests against measurement (in arXiv:1505.05245 and arXiv:2007.11150), r²SCAN put the d states of Zn and Cd 1.6 to 3.2 eV too high.", "Energies are from the Fermi level, and states are counted down to −12 eV, or −17 for Zn 3d and Al 3p. A shell may have gaps between its marks, so its centre is a mean and needn't be a level. Weight in a distant band can pull a mark far out, and the centre too.", "Densities of states are of both spins, and are converged to about 5%, except beside narrow peaks and in dips. Those at the Fermi level are averaged over about 0.1 eV, so beside a steep edge they take in its tail.", "The rest of the states lies in shells that aren't named, such as most elements' outer s, or in no orbital, as between the atoms. Most metals' empty p shells aren't projected on, so their neighbours' counts and shares take in part of that weight."], "structure": {"cell": {"a": 2.975, "c": 14.914}, "sites": [["Rh", "1a", 0, 0, 0], ["Rh", "2g", 0, 0, 0.1988], ["Rh", "2g", 0, 0, 0.3968], ["Zn", "1d", 0.5, 0.5, 0.5], ["Al", "2h", 0.5, 0.5, 0.1007], ["Al", "2h", 0.5, 0.5, 0.3026]], "relaxed_in": "r²SCAN", "starting_structure": "a calculated one from the Open Quantum Materials Database"}, "values": {"filled_shells": {"Rh 4d": {"electrons_per_atom": 8.5, "centre_eV": -3.13, "lower_mark_eV": -5.7, "upper_mark_eV": -1.4}, "Zn 3d": {"electrons_per_atom": 10.0, "centre_eV": -7.17, "lower_mark_eV": -7.5, "upper_mark_eV": -6.1}, "Al 3p": {"electrons_per_atom": 2.1, "centre_eV": -4.57, "lower_mark_eV": -7.9, "upper_mark_eV": -1.6}}, "states_at_the_fermi_level_per_eV_per_atom": 0.16, "mean_states_per_eV_per_atom_in_ranges_from_the_fermi_level": {"−1.5 to 0 eV": 0.4, "−0.3 to 0 eV": 0.18, "0 to 0.3 eV": 0.17, "0 to 1.5 eV": 0.35}, "shares_at_the_fermi_level_percent": {"Rh 4d": 65, "Al 3p": 21, "Zn 3d": 1, "the rest": 13}, "states_at_the_fermi_level_per_eV_per_atom_of_its_element": {"Rh 4d": 0.21, "Zn 3d": 0.01, "Al 3p": 0.088}}, "ground_state": {"method": "r²SCAN", "program": "our DFT code", "energy_above_hull_meV_per_atom": 4, "magnetic_order": "none"}, "notes_on_the_results": {"notes": ["Within 1.5 eV of the Fermi level the density of states, per eV and atom and averaged over about 0.1 eV, is highest (1.01) at the lower end of that range. Within 1.5 eV of the Fermi level it is lowest (0.16) at +0.05 eV."]}, "run_times": {"this_property": ["Our DFT code, r²SCAN single point with density of states (10 atoms, 432 k-points, 2,420-point k-mesh for the density of states): 13 s on 16 vCPUs (AMD EPYC)."]}}